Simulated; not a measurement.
{"series": "on Mo(110), with half a layer of O in threefold hollows (2×1): HfL₄ dissociates at its bond to L", "what_changes": "the ligand L", "about": "These values are gathered from the members' own records, and the series may have further members that aren't given here. A pair of members is compared in the methods that have both. The methods disagree on it if two put it in opposite orders, each by more than any stated margin, and it's otherwise too close to tell if one is within that margin. Signs are counted likewise. A percentage is null where the mean size is within the margin. Agreement between methods doesn't show that they're right.", "quantities": [{"quantity": "the reaction energy, in eV", "methods_and_checks": ["Plane-wave PAW DFT on slabs in the DFT code, with no zero-point terms. A learned potential proposed the structures, r²SCAN+rVV10 converged them, and any other method is a single point on those. This sort of step missed our check against measurements. Against 10 barriers from the gas to the dissociation of H₂, CH₄ and NH₃ on elemental metals, derived from experiments, r²SCAN+rVV10 was off by 0.34 eV on average (55% of their mean size), and too low in 9. Of 24 differences over 0.3 eV between those cases, r²SCAN+rVV10 had the right sign in 24, and was off by 0.26 eV (35%) on average. Most of the references are for a rigid face, where ours relaxes. That of H₂ on Ru is on the way in from the gas, where ours is a later saddle. No precursor was checked. RPBE has no dispersion term, so can put a state that dispersion binds, as it does a large adsorbed molecule, far too high. The methods' agreement is therefore also counted without it."], "members": [{"member": "Cl", "note": "Its own record lists a doubt. Its path starts with a bond already parted, so its barrier may be only a later part's.", "r²SCAN+rVV10": -2.98, "rev-vdW-DF2": -2.55, "RPBE": -0.58}, {"member": "NMe₂", "note": "Its own record lists a doubt.", "r²SCAN+rVV10": -3.79, "rev-vdW-DF2": -3.26, "RPBE": 0.03}], "agreement": {"margin": 0.03, "all methods but RPBE": {"on_each_member's_sign": {"agree": 2, "disagree": 0}, "on_each_pair's_order": {"agree": 1, "disagree": 0}}, "all methods": {"on_each_member's_sign": {"agree": 1, "disagree": 0, "too_close_to_tell": 1}, "on_each_pair's_order": {"agree": 0, "disagree": 1}}, "rev-vdW-DF2 against r²SCAN+rVV10": {"on_each_member's_sign": {"agree": 2, "disagree": 0}, "on_each_pair's_order": {"agree": 1, "disagree": 0}, "mean_difference": 0.48, "mean_absolute_difference_as_percent_of_the_mean_size": 14.2, "mean_absolute_difference_in_changes_between_members_as_percent_of_their_mean_size": 12.3}, "RPBE against r²SCAN+rVV10": {"on_each_member's_sign": {"agree": 1, "disagree": 0, "too_close_to_tell": 1}, "on_each_pair's_order": {"agree": 0, "disagree": 1}, "mean_difference": 3.11, "mean_absolute_difference_as_percent_of_the_mean_size": 91.9, "mean_absolute_difference_in_changes_between_members_as_percent_of_their_mean_size": 175.3}}}]}